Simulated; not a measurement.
{"formula": "Ca5Y", "space_group": "P2/m", "property": "orbital make-up of the electronic states", "method": {"name": "r²SCAN, with Löwdin's projections of the states", "program": "our DFT code", "known_error": "In our tests on 61 crystals, our DFT code and VASP agreed within 0.05 eV on a centre and 1 point on a share nine times in ten, but another choice of orbitals often changes a share by 10 to 60% of itself, and typically moves a centre by 0.1 eV, or by 0.3 for an early metal's d and 0.7 for a metal's p."}, "notes": ["Our DFT code projects the states on free atoms' orbitals, made orthogonal by Löwdin's method, and our own script averages over energy, so counts and shares are approximate.", "A shell's centre is the mean energy of the middle 80% of its filled states, over all its element's atoms, and its marks are the means around their 10% and 90% points. Its count includes its share of the bonds, so a formally empty shell has one too.", "Energies are from the Fermi level, and states are counted down to −17 eV. A shell may have gaps between its marks, so its centre is a mean and needn't be a level. Weight in a distant band can pull a mark far out, and the centre too.", "Densities of states are of both spins, and are converged to about 5%, except beside narrow peaks and in dips. Those at the Fermi level are averaged over about 0.1 eV, so beside a steep edge they take in its tail.", "The rest of the states lies in shells that aren't named, such as most elements' outer s, or in no orbital, as between the atoms. Most metals' empty p shells aren't projected on, so their neighbours' counts and shares take in part of that weight.", "The empty d shell of Ca is projected on for the shares, and not for the counts.", "The d shells of Ca and Y are wide enough to take in part of the neighbours' states, so their weight in the filled states and at the Fermi level can be too high."], "caution": "The crystal's structure or ground state is in some doubt; see the notes after the results.", "values": {"filled_shells": {"Y 4d": {"electrons_per_atom": 2.3, "centre_eV": -0.63, "lower_mark_eV": -1.6, "upper_mark_eV": -0.1}}, "states_at_the_fermi_level_per_eV_per_atom": 0.86, "mean_states_per_eV_per_atom_in_ranges_from_the_fermi_level": {"−1.5 to 0 eV": 0.87, "−0.3 to 0 eV": 1.09, "0 to 0.3 eV": 1.0, "0 to 1.5 eV": 1.31}, "shares_at_the_fermi_level_percent": {"Ca 3d": 52, "Y 4d": 24, "the rest": 24}, "states_at_the_fermi_level_per_eV_per_atom_of_its_element": {"Ca 3d": 0.54, "Y 4d": 1.23}}, "structure": {"cell": {"a": 9.774, "b": 3.888, "c": 13.365, "beta": 103.3}, "sites": [["Ca", "1a", 0, 0, 0], ["Ca", "1c", 0, 0, 0.5], ["Ca", "2m", 0.3219, 0, 0.3843], ["Ca", "2m", 0.327, 0, 0.8825], ["Ca", "2n", 0.3291, 0.5, 0.1392], ["Ca", "2n", 0.3308, 0.5, 0.6385], ["Y", "2n", 0.0014, 0.5, 0.2504]], "relaxed_in": "r²SCAN", "starting_structure": "a calculated one from the Alexandria database"}, "ground_state": {"method": "r²SCAN", "program": "our DFT code", "energy_above_hull_meV_per_atom": 66, "magnetic_order": "antiferromagnetic"}, "notes_on_the_results": {"notes": ["Within 1.5 eV of the Fermi level the density of states, per eV and atom and averaged over about 0.1 eV, is highest (1.68) at +0.75 eV. Within 1.5 eV of the Fermi level it is lowest (0.63) at the lower end of that range.", "The remaining notes are on the crystal's structure and ground state.", "The crystal's relaxation began in space group Cmmm with 6 atoms in the primitive cell, and didn't keep that symmetry.", "Another structure of this formula, one from Alexandria in space group P4/mmm, lies 12 meV per atom below the crystal.", "DFT often gives a metal weak moments that the real one lacks, so this one's may not be real.", "Against the structure on which the magnetic orders were first compared, the lowest one's relaxation strains the crystal by up to 6.1% and shifts atoms by up to 0.76 Å."]}, "run_times": {"this_property": ["Our DFT code, r²SCAN single point with density of states, with its SCF unconverged, 2 runs (24 atoms, 108 k-points, 357-point k-mesh for the density of states, spin-polarised): 6.9 to 7.2 min each on 16 vCPUs (Intel Xeon).", "Our DFT code, r²SCAN single point with density of states, 2 runs (24 atoms, 108 k-points, 357-point k-mesh for the density of states, spin-polarised): 19 to 25 min each on 32 vCPUs (Intel Xeon).", "Together these used 27 vCPU-hours.", "Of these, the runs added for the analysis of the shells (methods run: r²SCAN) used 15 vCPU-hours.", "Of these, the runs added for the analysis of the Fermi level (methods run: r²SCAN) used 12 vCPU-hours.", "A calculation may also rest on runs that weren't added for it."]}}